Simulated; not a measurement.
{"material": "amorphous SiO₂/largely crystalline HfO₂ with an oxide layer of 50% B and 50% Bi", "family": "dipole layers between amorphous silica and largely crystalline hafnia", "design": {"dopant": "Bi", "codopant": "B", "share": 50}, "added_cations_1e14_per_cm2": {"B": 3.63, "Bi": 3.63}, "method": "Learned potentials made this structure. NEP89 quenched the two films, and PET-MAD relaxed them, and then, with every mass set to 25 u, melted the middle of the stack at 5000 K, held it at 3200 K for 4.5 ps, cooled it to 1400 K in 9 ps and then to 100 K, and relaxed it. r²SCAN at 500 eV (PAW, Γ point, dipole correction) then relaxed it for up to 12 steps, towards 0.12 eV/Å. Atoms tagged 0 stayed where the potentials put them, and those tagged 2 moved as one body. The undoped stacks' and crystalline oxides' values were calculated beforehand in the DFT code, with the same PAW files. A threshold shift is the vacuum step of a blank, which is the same stack with a layer of HfO₂, less this stack's.", "check_against_measurements": "This method missed its check: for six elements, differences between mean shifts were 0.32 V off, where 0.25 was allowed and predicting no change gives 0.44. That supports a large change's direction, and not its size. The other quantities are unchecked. No measured shift was compared for B. No measured shift was compared for Bi.", "limits": "There is no silicon channel, gate metal or fixed charge, and the layer was put at the interface by hand. The potentials have no explicit long-range electrostatics. PET-MAD's energies favour large dipoles more than r²SCAN's do, so it probably exaggerates differences between layers. The slab's free faces can set its gap. The melt's height is fixed by an assumed volume for each oxide, which the added thickness mostly repeats.", "note": "This is one small glass. Its step scatters from glass to glass by 0.6 to 1.2 V, depending on the layer, so only the mean of many is a prediction. A state's shares are as the DFT code divides it among the atoms, and another division would give other shares.", "zero_of_the_shifts": "The blank only adds HfO₂ to HfO₂, which should shift nothing, yet its vacuum step lies 0.26 ± 0.05 V from that of the stack with no layer, for an unknown cause. So the zero of these shifts is unsure by about that much, and those from the blank were mostly more negative than the measured ones.", "threshold_shift_of_all_cells_V": {"mean": -0.601, "standard_error": 0.066, "cells": 128, "mean_from_the_stack_with_no_layer": -0.336}, "r2SCAN": {"vacuum_step_hafnia_less_silica_eV": -1.484, "slab_gap_eV": 3.885, "highest_filled_state_shares": {"O": 0.89, "Si": 0.0, "Hf": 0.04, "Bi": 0.07, "B": 0.0}, "lowest_empty_state_shares": {"O": 0.4, "Si": 0.0, "Hf": 0.6, "Bi": 0.0, "B": 0.0}, "threshold_shift_V": -0.191, "largest_force_left_eV_per_angstrom": 0.094, "dopants": {"B": {"effective_coordination_number": 2.97, "oxygen_bond_angstrom": 1.375, "share_of_its_oxygens_on_Si": 0.33, "share_of_its_oxygens_on_Hf": 0.5}, "Bi": {"effective_coordination_number": 3.8, "oxygen_bond_angstrom": 2.204, "share_of_its_oxygens_on_Si": 0.21, "share_of_its_oxygens_on_Hf": 0.64}}, "Si_O_Si_bridges": 44, "oxygens_on_one_Si": 8, "O_O_bonds": 0}, "structure_from_the_learned_potentials": {"cell_angstrom": [10.5, 10.5, 29.0], "elements": "O O O Si O O O Si Si Si O O O O Si O O O O O O O O O O Si Si O O O Si Si O Si O O Si O O O Si Si Si O Si O O Si O O O O O O O O Si O Si O O Si Si O Si O Si Si O Si O O O Hf O O Hf O O Hf O O O Hf O O Hf Hf Hf O O Hf Hf O O O Hf Hf O O O O O O O Hf O Hf Hf Hf O O O O O O O Hf O O Hf O O Hf O Hf O O O Hf Hf O Hf O O O O O O O O Hf Hf O O O Bi O B B Bi O O B O Bi Bi O O O O O B O", "tags": "10011101101011011000001010011010111000100000101001110010001011000011011122122111111212222111221121222212211112121222111122112111111121211222212111111111111111111111", "positions_angstrom": [[8.894, 9.759, 12.056], [8.244, 7.063, 5.066], [1.873, 1.411, 6.885], [2.985, 5.245, 11.124], [2.245, 4.931, 14.942], [2.58, 6.354, 10.022], [1.326, 9.439, 7.155], [7.138, 6.527, 10.628], [9.847, 2.597, 9.54], [7.905, 9.722, 8.362], [6.074, 3.128, 12.784], [9.821, 8.393, 6.344], [8.199, 7.392, 11.484], [1.479, 2.826, 13.135], [4.308, 3.884, 6.275], [2.56, 1.078, 11.429], [5.522, 3.375, 10.147], [9.495, 9.501, 8.691], [7.973, 9.884, 5.151], [5.726, 4.216, 5.551], [7.394, 2.097, 5.419], [3.8, 10.243, 7.38], [0.067, 0.963, 12.281], [7.485, 3.846, 7.468], [7.551, 6.071, 9.146], [7.238, 3.66, 5.855], [0.405, 1.994, 6.635], [0.653, 2.755, 10.506], [6.979, 5.168, 11.485], [1.698, 5.361, 7.622], [5.87, 9.068, 10.716], [2.68, 9.256, 8.002], [2.976, 3.891, 10.205], [2.878, 10.034, 10.95], [8.944, 1.441, 10.268], [7.784, 0.582, 7.481], [1.443, 4.853, 6.091], [3.001, 4.612, 5.58], [4.454, 5.08, 11.841], [8.394, 4.509, 5.076], [8.338, 4.94, 8.326], [3.43, 1.327, 7.275], [1.965, 6.646, 8.561], [0.536, 7.417, 8.618], [7.903, 8.584, 12.566], [4.382, 4.26, 7.879], [9.178, 4.068, 9.416], [0.031, 8.687, 7.747], [7.431, 8.528, 7.323], [2.242, 9.744, 9.493], [4.467, 9.836, 10.705], [7.267, 2.473, 14.726], [0.649, 3.451, 5.998], [0.347, 5.81, 5.288], [6.928, 9.732, 9.651], [4.195, 2.248, 6.188], [9.213, 5.822, 5.603], [9.158, 5.789, 7.23], [5.759, 4.14, 11.561], [9.852, 1.128, 5.755], [2.242, 9.031, 12.033], [1.242, 1.956, 11.783], [8.248, 0.815, 5.927], [3.086, 7.684, 7.942], [8.273, 8.459, 5.908], [10.147, 2.132, 8.03], [2.224, 6.135, 13.889], [4.176, 3.374, 9.235], [3.798, 1.894, 8.747], [9.027, 0.832, 11.784], [8.057, 8.173, 14.096], [5.804, 7.461, 10.416], [9.222, 1.137, 21.658], [5.298, 9.974, 22.359], [0.422, 10.369, 19.776], [4.024, 2.831, 23.556], [5.497, 6.294, 22.046], [3.017, 9.542, 19.708], [9.56, 8.026, 21.147], [0.859, 2.46, 17.031], [5.981, 6.258, 19.412], [6.924, 6.199, 16.367], [4.048, 4.722, 18.804], [2.918, 7.856, 23.303], [0.788, 8.364, 17.946], [1.13, 4.507, 21.863], [5.391, 2.761, 22.016], [7.852, 1.094, 23.194], [0.46, 6.503, 21.846], [3.463, 7.251, 17.62], [6.11, 8.25, 17.779], [6.557, 0.725, 19.511], [2.678, 4.51, 23.165], [3.478, 9.811, 23.751], [8.888, 3.969, 21.271], [7.37, 6.811, 21.098], [0.059, 2.705, 22.123], [2.353, 0.864, 19.414], [6.097, 8.242, 22.848], [6.946, 6.082, 23.543], [3.884, 4.414, 21.52], [6.412, 4.48, 21.639], [9.01, 10.045, 16.063], [8.812, 9.615, 23.156], [1.223, 8.452, 22.393], [7.356, 8.421, 15.977], [1.458, 2.508, 20.382], [4.953, 2.941, 17.924], [7.389, 4.753, 19.797], [8.073, 7.716, 22.717], [9.616, 1.596, 17.514], [9.22, 2.764, 23.676], [4.614, 1.874, 16.185], [1.547, 2.84, 23.728], [1.648, 6.265, 23.607], [1.202, 0.848, 22.188], [1.45, 0.578, 17.598], [7.396, 8.026, 19.294], [4.668, 4.464, 16.422], [8.811, 5.94, 19.091], [10.309, 9.944, 21.594], [3.951, 7.884, 21.644], [6.044, 2.827, 19.882], [5.104, 6.181, 17.556], [6.235, 0.151, 23.934], [2.28, 4.242, 19.622], [4.655, 0.872, 18.755], [8.773, 4.662, 16.501], [6.18, 9.38, 20.407], [2.327, 7.894, 19.028], [8.02, 1.325, 16.188], [6.798, 4.356, 17.828], [7.984, 4.408, 23.041], [2.16, 2.307, 15.341], [6.515, 1.033, 21.629], [1.576, 6.279, 20.052], [6.555, 10.316, 15.902], [6.745, 2.846, 23.524], [9.376, 6.14, 23.054], [3.901, 1.035, 21.68], [4.103, 6.122, 23.565], [9.973, 9.929, 17.915], [2.777, 1.23, 23.327], [2.842, 2.616, 18.295], [3.677, 6.911, 13.963], [5.296, 8.031, 15.324], [10.132, 6.066, 17.416], [8.228, 10.041, 19.066], [1.108, 2.579, 14.458], [7.129, 2.436, 13.397], [1.346, 9.246, 13.891], [8.696, 8.043, 17.561], [6.417, 9.19, 12.241], [4.133, 8.009, 14.649], [0.83, 4.228, 18.128], [3.933, 3.488, 14.743], [4.546, 10.243, 16.612], [6.88, 1.714, 17.743], [1.053, 7.227, 14.178], [2.022, 5.519, 12.373], [7.962, 1.677, 12.624], [10.425, 2.513, 15.106], [7.525, 5.052, 16.811], [3.328, 9.164, 14.729]]}, "structure_after_r2SCAN": {"cell_angstrom": [10.5, 10.5, 29.0], "elements": "O O O Si O O O Si Si Si O O O O Si O O O O O O O O O O Si Si O O O Si Si O Si O O Si O O O Si Si Si O Si O O Si O O O O O O O O Si O Si O O Si Si O Si O Si Si O Si O O O Hf O O Hf O O Hf O O O Hf O O Hf Hf Hf O O Hf Hf O O O Hf Hf O O O O O O O Hf O Hf Hf Hf O O O O O O O Hf O O Hf O O Hf O Hf O O O Hf Hf O Hf O O O O O O O O Hf Hf O O O Bi O B B Bi O O B O Bi Bi O O O O O B O", "tags": "10011101101011011000001010011010111000100000101001110010001011000011011122122111111212222111221121222212211112121222111122112111111121211222212111111111111111111111", "positions_angstrom": [[9.048, 9.79, 11.744], [8.244, 7.063, 5.066], [1.873, 1.411, 6.885], [3.058, 5.282, 11.155], [2.361, 5.011, 15.031], [2.569, 6.334, 10.025], [1.326, 9.439, 7.155], [7.198, 6.536, 10.614], [9.877, 2.653, 9.515], [7.905, 9.722, 8.362], [6.201, 3.051, 12.625], [9.821, 8.393, 6.344], [8.32, 7.386, 11.4], [1.645, 2.983, 12.914], [4.308, 3.884, 6.275], [2.621, 1.068, 11.378], [5.579, 3.398, 10.073], [9.495, 9.501, 8.691], [7.973, 9.884, 5.151], [5.726, 4.216, 5.551], [7.394, 2.097, 5.419], [3.8, 10.243, 7.38], [0.138, 1.085, 12.27], [7.485, 3.846, 7.468], [7.513, 6.064, 9.113], [7.238, 3.66, 5.855], [0.405, 1.994, 6.635], [0.746, 2.747, 10.373], [7.077, 5.167, 11.463], [1.698, 5.361, 7.622], [5.936, 9.072, 10.756], [2.68, 9.256, 8.002], [3.036, 3.902, 10.256], [2.934, 10.013, 10.962], [8.925, 1.601, 10.309], [7.784, 0.582, 7.481], [1.443, 4.853, 6.091], [3.001, 4.612, 5.58], [4.562, 5.094, 11.805], [8.394, 4.509, 5.076], [8.338, 4.94, 8.326], [3.43, 1.327, 7.275], [1.965, 6.646, 8.561], [0.536, 7.417, 8.618], [8.13, 8.646, 12.421], [4.382, 4.26, 7.879], [9.235, 4.131, 9.404], [0.031, 8.687, 7.747], [7.431, 8.528, 7.323], [2.29, 9.711, 9.511], [4.529, 9.821, 10.773], [7.635, 2.992, 14.532], [0.649, 3.451, 5.998], [0.347, 5.81, 5.288], [6.932, 9.738, 9.642], [4.195, 2.248, 6.188], [9.213, 5.822, 5.603], [9.158, 5.789, 7.23], [5.854, 4.143, 11.484], [9.852, 1.128, 5.755], [2.307, 9.04, 12.073], [1.334, 1.999, 11.672], [8.248, 0.815, 5.927], [3.086, 7.684, 7.942], [8.273, 8.459, 5.908], [10.147, 2.132, 8.03], [2.388, 6.241, 13.987], [4.189, 3.375, 9.233], [3.798, 1.894, 8.747], [9.112, 0.881, 11.755], [8.485, 8.381, 13.946], [5.855, 7.463, 10.476], [9.569, 1.6, 21.364], [5.646, 10.437, 22.065], [0.976, 10.746, 19.556], [4.372, 3.294, 23.262], [5.845, 6.758, 21.752], [3.57, 10.034, 19.417], [9.879, 8.489, 20.837], [1.262, 2.9, 16.785], [6.596, 6.813, 18.853], [7.549, 6.706, 16.242], [4.588, 5.189, 18.516], [3.265, 8.32, 23.009], [1.35, 8.883, 17.602], [1.477, 4.97, 21.569], [5.739, 3.224, 21.722], [8.199, 1.558, 22.9], [0.808, 6.967, 21.552], [3.967, 7.724, 17.482], [6.685, 9.115, 17.515], [7.078, 1.179, 19.226], [3.025, 4.973, 22.872], [3.826, 10.275, 23.457], [9.248, 4.404, 21.015], [7.704, 7.238, 20.801], [0.407, 3.168, 21.829], [2.879, 1.352, 19.201], [6.444, 8.706, 22.554], [7.294, 6.545, 23.25], [4.231, 4.878, 21.226], [6.759, 4.943, 21.345], [9.507, 10.422, 15.84], [9.159, 10.079, 22.862], [1.571, 8.915, 22.099], [7.962, 8.889, 15.822], [1.939, 2.988, 20.142], [5.458, 3.382, 17.642], [7.827, 5.233, 19.485], [8.42, 8.179, 22.424], [10.044, 2.024, 17.321], [9.568, 3.227, 23.382], [5.018, 2.278, 15.951], [1.894, 3.303, 23.434], [1.995, 6.729, 23.313], [1.549, 1.312, 21.894], [1.895, 1.099, 17.415], [7.86, 8.538, 19.082], [5.156, 4.864, 16.084], [9.42, 6.224, 18.915], [10.656, 10.408, 21.301], [4.299, 8.348, 21.351], [6.557, 3.27, 19.565], [5.545, 6.61, 17.096], [6.583, 0.614, 23.64], [2.8, 4.714, 19.367], [5.174, 1.303, 18.479], [9.355, 5.111, 16.247], [6.661, 9.846, 20.179], [2.791, 8.404, 18.814], [8.553, 1.748, 15.847], [7.353, 4.732, 17.511], [8.331, 4.871, 22.747], [2.434, 2.414, 15.065], [6.862, 1.496, 21.336], [2.011, 6.758, 19.799], [7.038, 10.707, 15.42], [7.093, 3.31, 23.23], [9.724, 6.604, 22.76], [4.249, 1.498, 21.386], [4.45, 6.586, 23.271], [10.488, 10.402, 17.732], [3.124, 1.694, 23.033], [3.388, 3.082, 18.101], [3.88, 6.937, 14.079], [5.587, 8.028, 15.346], [10.692, 6.476, 17.221], [8.808, 10.535, 18.965], [1.352, 2.725, 14.24], [7.318, 2.557, 13.314], [1.667, 9.391, 14.012], [9.232, 8.496, 17.455], [6.596, 9.196, 12.234], [4.41, 8.076, 14.663], [1.328, 4.654, 17.895], [4.222, 3.721, 14.567], [5.135, 10.576, 16.437], [7.36, 2.036, 17.388], [1.281, 7.377, 14.343], [2.194, 5.661, 12.458], [8.039, 1.514, 12.764], [10.671, 2.721, 14.912], [8.107, 5.502, 16.581], [3.701, 9.271, 14.624]]}, "run_times": ["melt and quench of 2 cells with the learned potential PET-MAD, 64 runs (164 atoms): 2,165 to 8,249 s each on 4 vCPUs (AMD EPYC, Intel Xeon).", "r²SCAN relaxation, 128 runs (164 atoms): 113 to 926 s each on 16 vCPUs (AMD EPYC, Intel Xeon).", "HSE06 single point, 4 runs (164 atoms): 850 to 1,168 s each on 16 vCPUs (Intel Xeon)."]}